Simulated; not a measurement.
{"material": "Nb₃Pb on AlGaN₂(10-10)", "family": "contacts to nitride semiconductors", "design": {"semiconductor": "AlGaN2", "face": "(10-10)", "contact": "Nb3Pb"}, "name": "Nb₃Pb on AlGaN₂(10-10)", "semiconductor": "AlGaN2", "semiconductor_face": "(10-10)", "contact": "Nb3Pb", "contact_structure": "relaxed from COD 1523834", "contact_space_group": "Pm-3n", "spin": "none, so any magnetic order is left out", "terminating_element": null, "segregated_element": null, "method": "Periodic cells of alternating semiconductor and contact, each with two interfaces and its own orientation of the contact, which takes the strain. The learned potential PET-MAD chose each cell's endings and arrangement. Our DFT code then relaxed all but the semiconductor's middle in r²SCAN (PAW, 480 eV). A barrier joins r²SCAN's Fermi level to the bulk's HSE06 band edges through the electrostatic potential in that middle, with spin–orbit coupling in the valence edge. It is the named face's, and the interface energy is the mean of that face's and the opposite one's. The interface energy is against the bulk semiconductor and the strained contact, whose strain energy is the learned potential's, at the chemical potentials given, which are in the middle of any range that is left free, and against the pure element for any added atoms. That with no reservoir has each cell at the potentials that favour it least, of those that the two crystals allow with the difference between the two mixed elements held as given. A relaxation has settled once its forces are under 0.12 eV/Å and the next step promises under 0.03 eV, or once they are under 0.35 eV/Å and two steps have gained under 0.03 eV.", "check_against_measurements": {"summary": "This method failed its comparison with measurements on such contacts. Against published electron barriers of 13 contacts on GaN and AlN, it was 1.16 eV off (root mean square), though studies of n-type and p-type layers differ by more than that among themselves. Within one study, the difference between two contacts was 1.00 eV off, which is worse than the 0.42 eV of predicting none. AlGaN₂, BN, most compounds and interface energies are unchecked. That comparison came before the search was made to favour stoichiometric faces, and a rerun of most of its cases was still worse than predicting none. The calculated gaps of GaN and AlN are 3.15 and 5.61 eV, against a measured 3.43 (Liu et al., MRS Proceedings) and 6.02 (Physical Review B 82, 075208, 2010). So these values are this method's, and aren't known to be a real contact's.", "properties": {}}, "notes": ["with one cell, the barrier is that of the arrangement found, and another search could give a different one", "this face is nonpolar, but the ordered crystal's two sides differ, so the barrier is one side's, and is rough, as the potential's slope in the semiconductor's middle is followed in a straight line to the face", "every interface is clean and at 0 K; the search lets the outer 3 to 4 Å of each crystal mix, which for a reactive metal can take up most or all of the contact, as that may be only 11 Å thick", "the search is short and can miss the lowest arrangement, and the barriers have no image lowering or band bending", "the k-mesh is shifted to leave out the zone's centre, so states at a band's very edge aren't sampled; a negative barrier means that the Fermi level lies in the band, and its size is rough", "VASP supplied the band edges' small steps from the k-mesh to the true extrema, and the spin–orbit shift", "the two mixed elements' chemical potentials differ as the energies of formation of AlN and GaN do, or as nearly as the contact allows", "in choosing the cells, any more or less N than a stoichiometric face has was priced at whichever end of the semiconductor's range of chemical potentials favours it least", "AlGaN₂ is an ordered crystal, which stands for the alloy with equal parts"], "electron_barrier_eV": 1.85, "hole_barrier_eV": 2.34, "hse06_band_gap_eV": 4.18, "interface_energy_J_per_m2": 1.1, "interface_energy_with_no_reservoir_J_per_m2": 1.27, "values_are": "means over the cells", "cells_without_a_result": 0, "barrier_standard_error_eV": 0.27, "barrier_standard_error_is": "from the 0.27 eV by which such a contact's cells usually scatter", "chemical_potentials_against_the_elements_eV": {"Al": -2.6, "Ga": -0.65, "N": -0.65, "Nb": 0.03, "Pb": 0.03}, "cells": [{"contact_face": "(210)", "contact_strains_percent": [5.1, -4.8], "area_angstrom2": 64.1, "formula": "Al32Ga35N69Nb36Pb11", "electron_barrier_eV": 1.85, "hole_barrier_eV": 2.34, "interface_energy_J_per_m2": 1.1, "rough_electron_barrier_at_the_opposite_face_eV": 1.6, "k_mesh": [6, 2, 1], "largest_force_eV_per_angstrom": 0.118, "relaxation_settled": true, "thickest_mixed_layer_angstrom": 0.1, "contact_atoms": 47, "contact_atoms_over_3.6_angstrom_from_the_semiconductors": 29, "structure_from_the_learned_potential": {"lattice_angstrom": [[0.0, 5.098, 0.0], [-12.582, 0.0, 0.0], [1.053, -0.474, 37.518]], "species": ["Nb", "Nb", "Nb", "Nb", "Pb", "Nb", "Pb", "Nb", "Pb", "Nb", "Nb", "Nb", "Nb", "Nb", "N", "N", "N", "Ga", "Ga", "N", "Ga", "Al", "N", "N", "Al", "Al", "Al", "N", "N", "N", "N", "N", "Ga", "N", "Ga", "Ga", "Ga", "Al", "N", "Al", "N", "Al", "N", "Al", "N", "Ga", "N", "Ga", "N", "Ga", "N", "Ga", "N", "Al", "N", "Al", "N", "Al", "N", "Al", "N", "Ga", "N", "Ga", "N", "Ga", "N", "Ga", "N", "Al", "N", "Al", "N", "Al", "N", "Al", "N", "Ga", "N", "Ga", "N", "Ga", "N", "Ga", "N", "Al", "N", "Al", "N", "Al", "N", "Al", "N", "Ga", "N", "Ga", "N", "Ga", "N", "Ga", "N", "Al", "N", "Al", "N", "Al", "N", "Al", "N", "Ga", "N", "Ga", "N", "Ga", "N", "Ga", "N", "Al", "Al", "Al", "Al", "N", "N", "N", "N", "N", "N", "N", "Ga", "Ga", "Ga", "N", "Ga", "Al", "Al", "Al", "Al", "N", "N", "N", "N", "N", "N", "N", "Ga", "Ga", "N", "Ga", "Ga", "Nb", "Nb", "N", "Nb", "Pb", "Nb", "Nb", "Nb", "Pb", "Nb", "Pb", "Nb", "Nb", "Nb", "Nb", "Nb", "Pb", "Nb", "Nb", "Pb", "Nb", "Nb", "Nb", "Nb", "Pb", "Nb", "Nb", "Pb", "Nb", "Nb", "Nb", "Nb", "Pb", "Nb"], "cartesian_positions_angstrom": [[-11.169, 2.072, -14.458], [-11.191, 4.611, -14.347], [-7.951, 0.694, -14.294], [-1.821, 0.789, -14.228], [-4.852, 0.688, -14.221], [-3.546, 3.248, -13.431], [-8.773, 3.247, -13.227], [-0.96, 3.547, -12.54], [-12.382, 1.004, -12.048], [-6.351, 1.844, -11.961], [-6.188, 4.445, -11.829], [-3.097, 0.587, -11.622], [-9.245, 0.642, -11.648], [-10.902, 3.378, -10.804], [-4.864, 0.664, -10.531], [-1.705, 4.913, -10.508], [-7.62, 0.4, -10.523], [-4.43, 2.773, -10.513], [-8.209, 3.007, -10.452], [-10.77, 0.243, -10.364], [-1.805, 2.771, -10.302], [-4.744, 5.155, -8.681], [-11.039, 3.188, -8.726], [-4.677, 3.255, -8.653], [-7.82, 0.068, -8.617], [-1.581, 4.998, -8.589], [-10.985, 5.105, -8.534], [-7.893, 3.28, -8.574], [-1.589, 3.12, -8.463], [-3.156, 0.564, -7.749], [-0.006, 0.54, -7.732], [-6.272, 0.625, -7.724], [-6.286, 2.582, -7.764], [-9.412, 0.611, -7.709], [-9.449, 2.56, -7.719], [-12.559, 2.487, -7.71], [-3.187, 2.508, -7.644], [-6.285, 0.017, -5.896], [-6.286, 3.219, -5.934], [-3.154, 0.003, -5.892], [-3.153, 3.214, -5.878], [-12.583, -0.008, -5.877], [-12.57, 3.198, -5.918], [-9.426, 0.013, -5.879], [-9.449, 3.219, -5.916], [-7.864, 2.55, -4.994], [-7.864, 0.584, -4.994], [-4.718, 2.55, -4.994], [-4.718, 0.584, -4.994], [-1.573, 2.55, -4.994], [-1.573, 0.584, -4.994], [-11.009, 2.55, -4.994], [-11.009, 0.584, -4.994], [-4.718, 0.012, -3.178], [-4.718, 3.217, -3.178], [-1.573, 0.012, -3.178], [-1.573, 3.217, -3.178], [-11.009, 0.012, -3.178], [-11.009, 3.217, -3.178], [-7.864, 0.012, -3.178], [-7.864, 3.217, -3.178], [-6.291, 2.55, -2.27], [-6.291, 0.584, -2.27], [-3.145, 2.55, -2.27], [-3.145, 0.584, -2.27], [-12.582, 2.55, -2.27], [-12.582, 0.584, -2.27], [-9.436, 2.55, -2.27], [-9.436, 0.584, -2.27], [-3.145, 0.012, -0.454], [-3.145, 3.217, -0.454], [-12.582, 0.012, -0.454], [-12.582, 3.217, -0.454], [-9.436, 0.012, -0.454], [-9.436, 3.217, -0.454], [-6.291, 0.012, -0.454], [-6.291, 3.217, -0.454], [-4.718, 2.55, 0.454], [-4.718, 0.584, 0.454], [-1.573, 2.55, 0.454], [-1.573, 0.584, 0.454], [-11.009, 2.55, 0.454], [-11.009, 0.584, 0.454], [-7.864, 2.55, 0.454], [-7.864, 0.584, 0.454], [-1.573, 0.012, 2.27], [-1.573, 3.217, 2.27], [-11.009, 0.012, 2.27], [-11.009, 3.217, 2.27], [-7.864, 0.012, 2.27], [-7.864, 3.217, 2.27], [-4.718, 0.012, 2.27], [-4.718, 3.217, 2.27], [-3.145, 2.55, 3.178], [-3.145, 0.584, 3.178], [-12.582, 2.55, 3.178], [-12.582, 0.584, 3.178], [-9.436, 2.55, 3.178], [-9.436, 0.584, 3.178], [-6.291, 2.55, 3.178], [-6.291, 0.584, 3.178], [-12.582, 0.012, 4.994], [-12.582, 3.217, 4.994], [-9.436, 0.012, 4.994], [-9.436, 3.217, 4.994], [-6.291, 0.012, 4.994], [-6.291, 3.217, 4.994], [-3.145, 0.012, 4.994], [-3.145, 3.217, 4.994], [-1.572, 2.55, 5.893], [-1.576, 0.587, 5.895], [-11.008, 2.554, 5.899], [-11.008, 0.589, 5.903], [-7.864, 2.552, 5.893], [-7.86, 0.589, 5.901], [-4.719, 2.553, 5.896], [-4.722, 0.587, 5.91], [-1.573, 5.103, 7.689], [-7.859, 5.112, 7.701], [-4.729, 5.108, 7.711], [-11.001, 5.115, 7.708], [-7.859, 3.221, 7.721], [-1.575, 3.21, 7.729], [-4.724, 3.214, 7.736], [-11.003, 3.219, 7.737], [-0.012, 0.585, 8.59], [-9.414, 0.594, 8.606], [-3.148, 0.576, 8.604], [-3.147, 2.536, 8.612], [-12.578, 2.542, 8.62], [-9.427, 2.554, 8.624], [-6.299, 0.591, 8.646], [-6.3, 2.553, 8.623], [-3.136, 5.081, 10.38], [-12.56, 5.117, 10.388], [-9.434, 5.134, 10.411], [-6.322, 5.129, 10.45], [-3.15, 3.202, 10.458], [-9.403, 3.249, 10.461], [-0.003, 3.235, 10.468], [-6.318, 3.242, 10.47], [-10.998, 0.666, 11.136], [-4.694, 0.597, 11.257], [-1.589, 0.573, 11.273], [-10.972, 2.584, 11.389], [-1.582, 2.584, 11.39], [-7.886, 0.63, 11.401], [-7.874, 2.603, 11.403], [-4.728, 2.646, 11.414], [-4.642, 0.674, 13.238], [-1.586, 0.472, 13.294], [-7.911, 3.231, 13.333], [-7.764, 0.252, 13.478], [-11.137, 0.42, 13.519], [-0.073, 3.045, 13.628], [-5.795, 3.279, 13.851], [-9.89, 2.985, 14.28], [-2.828, 2.91, 14.569], [-7.661, 2.792, 15.612], [-6.163, 0.262, 16.0], [-9.332, 0.309, 15.925], [-12.586, 4.139, 16.098], [-0.056, 1.619, 16.068], [-3.017, 0.299, 16.09], [-4.974, 2.786, 16.705], [-10.091, 2.846, 17.271], [-2.538, 2.832, 17.803], [-4.321, 0.252, 18.385], [-1.257, 0.293, 18.516], [-7.509, 4.059, 18.435], [-7.509, 1.552, 18.446], [-10.719, 0.299, 18.47], [-12.546, 2.84, 19.059], [-4.999, 2.802, 19.666], [-10.118, 2.82, 20.274], [-11.913, 0.298, 20.846], [-8.78, 0.255, 20.803], [-2.549, 4.093, 20.897], [-2.548, 1.544, 20.904], [-5.682, 0.255, 20.905], [-7.485, 2.804, 21.367], [-0.084, 2.852, 22.046], [-5.072, 2.765, 22.698]]}, "structure_relaxed_in_r2scan": {"lattice_angstrom": [[0.0, 5.098, 0.0], [-12.582, 0.0, 0.0], [0.8, -0.19, 37.503]], "species": ["Nb", "Nb", "Nb", "Nb", "Pb", "Nb", "Pb", "Nb", "Pb", "Nb", "Nb", "Nb", "Nb", "Nb", "N", "N", "N", "Ga", "Ga", "N", "Ga", "Al", "N", "N", "Al", "Al", "Al", "N", "N", "N", "N", "N", "Ga", "N", "Ga", "Ga", "Ga", "Al", "N", "Al", "N", "Al", "N", "Al", "N", "Ga", "N", "Ga", "N", "Ga", "N", "Ga", "N", "Al", "N", "Al", "N", "Al", "N", "Al", "N", "Ga", "N", "Ga", "N", "Ga", "N", "Ga", "N", "Al", "N", "Al", "N", "Al", "N", "Al", "N", "Ga", "N", "Ga", "N", "Ga", "N", "Ga", "N", "Al", "N", "Al", "N", "Al", "N", "Al", "N", "Ga", "N", "Ga", "N", "Ga", "N", "Ga", "N", "Al", "N", "Al", "N", "Al", "N", "Al", "N", "Ga", "N", "Ga", "N", "Ga", "N", "Ga", "N", "Al", "Al", "Al", "Al", "N", "N", "N", "N", "N", "N", "N", "Ga", "Ga", "Ga", "N", "Ga", "Al", "Al", "Al", "Al", "N", "N", "N", "N", "N", "N", "N", "Ga", "Ga", "N", "Ga", "Ga", "Nb", "Nb", "N", "Nb", "Pb", "Nb", "Nb", "Nb", "Pb", "Nb", "Pb", "Nb", "Nb", "Nb", "Nb", "Nb", "Pb", "Nb", "Nb", "Pb", "Nb", "Nb", "Nb", "Nb", "Pb", "Nb", "Nb", "Pb", "Nb", "Nb", "Nb", "Nb", "Pb", "Nb"], "cartesian_positions_angstrom": [[-11.016, 1.761, -14.428], [-11.011, 4.299, -14.422], [-7.794, 0.468, -14.294], [-1.711, 0.485, -14.244], [-4.72, 0.44, -14.221], [-3.381, 2.975, -13.203], [-8.675, 3.015, -13.22], [-0.704, 3.081, -12.74], [-12.36, 0.538, -12.071], [-6.263, 1.694, -11.936], [-6.269, 4.268, -11.919], [-3.148, 0.46, -11.555], [-9.257, 0.444, -11.687], [-10.937, 3.182, -10.918], [-4.881, 0.436, -10.542], [-1.887, 5.787, -10.19], [-7.669, 0.64, -10.512], [-4.406, 2.93, -10.558], [-8.169, 2.806, -10.408], [-10.773, 0.156, -10.4], [-1.567, 2.685, -10.385], [-4.734, 5.145, -8.657], [-11.03, 3.162, -8.725], [-4.657, 3.241, -8.652], [-7.833, 0.06, -8.649], [-1.613, 5.114, -8.508], [-10.999, 5.064, -8.571], [-7.888, 3.271, -8.562], [-1.588, 3.238, -8.553], [-3.197, 0.602, -7.659], [0.009, 0.575, -7.703], [-6.284, 0.618, -7.729], [-6.272, 2.575, -7.78], [-9.421, 0.597, -7.722], [-9.47, 2.552, -7.73], [-12.566, 2.532, -7.744], [-3.153, 2.547, -7.678], [-6.287, 0.016, -5.913], [-6.283, 3.214, -5.93], [-3.161, 0.009, -5.874], [-3.146, 3.219, -5.875], [-12.578, 0.002, -5.887], [-12.576, 3.205, -5.916], [-9.428, 0.011, -5.902], [-9.448, 3.214, -5.906], [-7.864, 2.55, -4.994], [-7.864, 0.584, -4.994], [-4.718, 2.55, -4.994], [-4.718, 0.584, -4.994], [-1.573, 2.55, -4.994], [-1.573, 0.584, -4.994], [-11.009, 2.55, -4.994], [-11.009, 0.584, -4.994], [-4.718, 0.012, -3.178], [-4.718, 3.217, -3.178], [-1.573, 0.012, -3.178], [-1.573, 3.217, -3.178], [-11.009, 0.012, -3.178], [-11.009, 3.217, -3.178], [-7.864, 0.012, -3.178], [-7.864, 3.217, -3.178], [-6.291, 2.55, -2.27], [-6.291, 0.584, -2.27], [-3.145, 2.55, -2.27], [-3.145, 0.584, -2.27], [-12.582, 2.55, -2.27], [-12.582, 0.584, -2.27], [-9.436, 2.55, -2.27], [-9.436, 0.584, -2.27], [-3.145, 0.012, -0.454], [-3.145, 3.217, -0.454], [-12.582, 0.012, -0.454], [-12.582, 3.217, -0.454], [-9.436, 0.012, -0.454], [-9.436, 3.217, -0.454], [-6.291, 0.012, -0.454], [-6.291, 3.217, -0.454], [-4.718, 2.55, 0.454], [-4.718, 0.584, 0.454], [-1.573, 2.55, 0.454], [-1.573, 0.584, 0.454], [-11.009, 2.55, 0.454], [-11.009, 0.584, 0.454], [-7.864, 2.55, 0.454], [-7.864, 0.584, 0.454], [-1.573, 0.012, 2.27], [-1.573, 3.217, 2.27], [-11.009, 0.012, 2.27], [-11.009, 3.217, 2.27], [-7.864, 0.012, 2.27], [-7.864, 3.217, 2.27], [-4.718, 0.012, 2.27], [-4.718, 3.217, 2.27], [-3.145, 2.55, 3.178], [-3.145, 0.584, 3.178], [-12.582, 2.55, 3.178], [-12.582, 0.584, 3.178], [-9.436, 2.55, 3.178], [-9.436, 0.584, 3.178], [-6.291, 2.55, 3.178], [-6.291, 0.584, 3.178], [-12.582, 0.012, 4.994], [-12.582, 3.217, 4.994], [-9.436, 0.012, 4.994], [-9.436, 3.217, 4.994], [-6.291, 0.012, 4.994], [-6.291, 3.217, 4.994], [-3.145, 0.012, 4.994], [-3.145, 3.217, 4.994], [-1.572, 2.549, 5.905], [-1.575, 0.588, 5.885], [-11.007, 2.554, 5.912], [-11.006, 0.59, 5.896], [-7.863, 2.551, 5.902], [-7.859, 0.59, 5.89], [-4.72, 2.55, 5.903], [-4.721, 0.587, 5.897], [-1.569, 5.104, 7.692], [-7.853, 5.112, 7.702], [-4.729, 5.105, 7.708], [-10.993, 5.12, 7.717], [-7.853, 3.22, 7.713], [-1.573, 3.209, 7.728], [-4.722, 3.211, 7.724], [-10.997, 3.221, 7.736], [-0.007, 0.594, 8.574], [-9.402, 0.6, 8.596], [-3.147, 0.577, 8.58], [-3.152, 2.532, 8.628], [-12.573, 2.545, 8.637], [-9.416, 2.557, 8.645], [-6.294, 0.59, 8.63], [-6.293, 2.552, 8.639], [-3.136, 5.076, 10.364], [-12.546, 5.13, 10.392], [-9.419, 5.141, 10.423], [-6.311, 5.12, 10.448], [-3.162, 3.201, 10.45], [-9.374, 3.257, 10.46], [0.003, 3.25, 10.462], [-6.307, 3.237, 10.449], [-10.984, 0.685, 11.108], [-4.684, 0.602, 11.238], [-1.593, 0.568, 11.226], [-10.945, 2.6, 11.392], [-1.589, 2.58, 11.383], [-7.863, 0.631, 11.397], [-7.848, 2.599, 11.433], [-4.74, 2.69, 11.475], [-4.597, 0.549, 13.198], [-1.577, 0.481, 13.247], [-7.867, 3.239, 13.332], [-7.69, 0.178, 13.453], [-11.16, 0.499, 13.537], [-0.042, 3.131, 13.509], [-5.689, 3.184, 13.988], [-9.954, 3.053, 14.316], [-2.721, 2.897, 14.677], [-7.73, 2.761, 15.576], [-6.198, 0.256, 16.02], [-9.314, 0.32, 15.897], [-12.643, 4.141, 16.077], [-0.151, 1.676, 16.067], [-3.069, 0.308, 16.079], [-4.961, 2.802, 16.711], [-10.125, 2.855, 17.275], [-2.598, 2.847, 17.833], [-4.347, 0.265, 18.418], [-1.324, 0.306, 18.509], [-7.552, 4.062, 18.428], [-7.54, 1.57, 18.433], [-10.817, 0.302, 18.436], [-12.593, 2.853, 18.973], [-5.079, 2.818, 19.676], [-10.206, 2.83, 20.238], [-11.953, 0.288, 20.837], [-8.874, 0.28, 20.75], [-2.658, 4.121, 20.879], [-2.658, 1.543, 20.891], [-5.807, 0.268, 20.882], [-7.55, 2.829, 21.353], [-0.2, 2.838, 21.912], [-5.205, 2.81, 22.717]]}}], "notes_on_the_results": {"notes": ["the search could add or remove atoms at the chemical potentials given, as if from a reservoir, and the interface energy includes what that gained; had the two crystals been their only source, with pure elements left over or the alloy's proportions shifted, the same cells would give 1.27 J/m², or less if those elements reacted in turn"]}, "run_times": ["structure search with the learned potential PET-MAD (183 atoms): 1,506 s on 16 vCPUs (AMD EPYC).", "r²SCAN relaxation in our DFT code (183 atoms): 1,182 s on 16 vCPUs (Intel Xeon).", "r²SCAN single point in our DFT code (183 atoms): 1,483 s on 16 vCPUs (Intel Xeon)."]}